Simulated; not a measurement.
{"formula": "YMgCuGa", "space_group": "F-43m", "property": "Bader charges", "method": {"name": "r²SCAN, with Bader's analysis of the density", "program": "our DFT code", "known_error": "In our tests on over 100 crystals, our DFT code's and VASP's mean charges of an element differed by 0.01 e in the median, and by about 0.3 e at most, in perchlorates, where our DFT code's match a calculation with all the electrons."}, "notes": ["A Bader charge is not an oxidation state: in a salt it's usually smaller, and in an alloy it also counts how the atoms share the space.", "Our own script averages the atoms' charges, and gives any maximum of the density on a bond between two like atoms of a non-metal or metalloid to those atoms.", "Electrons between the atoms, as in an electride, count as an atom's unless the density has a maximum there."], "values": {"mean_charges_e": {"Y": 1.49, "Mg": 1.53, "Cu": -1.32, "Ga": -1.7}, "mean_basin_volumes_Å3": {"Y": 15.9, "Mg": 6.5, "Cu": 24.3, "Ga": 29.3}}, "structure": {"cell": {"a": 6.726}, "sites": [["Y", "4a", 0, 0, 0], ["Mg", "4b", 0.5, 0.5, 0.5], ["Cu", "4c", 0.25, 0.25, 0.25], ["Ga", "4d", 0.75, 0.75, 0.75]], "relaxed_in": "r²SCAN", "starting_structure": "a calculated one from the Alexandria database"}, "ground_state": {"method": "r²SCAN", "program": "our DFT code", "energy_above_hull_meV_per_atom": 87, "magnetic_order": "none"}, "run_times": {"this_property": ["Our DFT code, r²SCAN single point with Bader charges (4 atoms, 14×14×14 k-mesh): 9 s on 4 vCPUs (AMD EPYC)."]}}